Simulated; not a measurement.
{"formula": "SrSeO3", "space_group": "P2_1/m", "property": "point defect", "of": {"defect": "interstitial Sr"}, "method": {"name": "r²SCAN supercell at one k-point, searched from several starting structures in PBEsol, relaxed in VASP, given its energies by single points in our DFT code, corrected for its size, and set against HSE06's band edges", "program": "VASP 6.6.1 for the supercells' structures, with our DFT code for their energies, our DFT code for the band edges and the permittivity, and pydefect 0.10.1 for the correction", "known_error": "This sort of defect wasn't checked systematically, but donors' levels deeper than 0.1 eV were 0.4 eV from measured ones on average, and anion vacancies' 0.6 eV; formation energies were 0.5 eV off for Schottky and Frenkel pairs, nearly all in halides, and a like calculation of neutral oxygen vacancies was 0.8 eV off. All those tests but the oxygen vacancies' had VASP's energies for the supercells, and not our DFT code's. The cells weren't relaxed again in our DFT code, which would usually change the energies only slightly."}, "notes": ["Charges from +2 to 0 were calculated, in a supercell of 60 atoms whose images lie 10.5 Å apart. There, at one mean-value k-point, away from Γ, VASP relaxed seven defect structures with PBEsol, and then, with r²SCAN, the best at each charge that the defect held. A relaxation stops, often at its first step in the second functional, once it is predicted to gain under 4 meV more in the first or 8 meV in the second, and that gain is counted. One that runs out of steps may have up to 50 meV left. The size correction (after Kumagai and Oba) uses a static permittivity of 7.7 to 18.5 by axis.", "Only its likeliest places were calculated, so a lower one may have been missed. Only the nearest neighbours are listed, so longer bonds may be left out. HSE06 often makes so wide a gap too narrow, by a few tenths of an eV or, in the widest, by over 2 eV, so levels may lie further from one edge or both than is given, and one just inside the true gap may be missed. The edges' error also passes into the formation energies of charged states, and of those with a shallow or localised carrier.", "The remaining notes are on the crystal's structure and ground state.", "The gap in r²SCAN is typically 20 to 30% too narrow, by our tests."], "caution": "Some of these results are doubtful; see the notes after them.", "structure": {"cell": {"a": 4.469, "b": 5.476, "c": 6.55, "beta": 107.23}, "sites": [["Sr", "2e", 0.1563, 0.25, 0.2997], ["Se", "2e", 0.4326, 0.25, 0.8422], ["O", "2e", 0.8275, 0.25, 0.8899], ["O", "4f", 0.3222, 0.0103, 0.6708]], "relaxed_in": "r²SCAN", "starting_structure": "a measured one from the Crystallography Open Database"}, "values": {"host_band_gap_eV": 5.15, "stable_charges": [2, 0], "further_charges_may_be_stable": true, "transition_levels": [{"charges": "+2/0", "above_valence_band_eV": 3.09, "below_conduction_band_eV": 2.05}], "formation_energy_with_fermi_level_at_valence_band_top_eV": {"+2": -1.44, "+1": 2.22, "0": 4.75}, "formation_energy_with_fermi_level_in_mid_gap_eV": 3.71, "growth_for_these_energies": {"favours_the_defect": "most", "chemical_potentials_from_elements_at_0_K_eV": {"Sr": -4.12}, "in_equilibrium_with": ["solid SrSe from the Materials Project", "solid SrO from the Materials Project"]}, "opposite_growth": {"chemical_potentials_from_elements_at_0_K_eV": {"Sr": -6.76}, "in_equilibrium_with": ["O₂ gas at 1000 K and 1 bar", "solid SrSe₂O₅ from the Materials Project"], "adds_to_formation_energy_eV": 2.65}}, "ground_state": {"method": "r²SCAN", "program": "our DFT code", "energy_above_hull_meV_per_atom": 0, "magnetic_order": "none"}, "notes_on_the_results": {"notes": ["Aligned by the mean electrostatic potential, HSE06's valence-band top lies 0.60 eV below r²SCAN's, and its conduction-band bottom 0.34 eV above r²SCAN's, whose gap is 4.21 eV with the supercell's settings. Unless it is said below, a deep level stays put while those edges move, so its depth changes by that edge's shift.", "The formation energies and levels are from single points in our DFT code with r²SCAN, at the same k-point, on the structures that VASP relaxed: the perfect cell's and the defect's at charges of +2, +1 and 0. The elements' energies are our DFT code's too, as the chemical potentials are. The structures, the spins and the orbitals that decide which states count are VASP's. So are r²SCAN's own gap and band edges above.", "The level (+2/0) takes more than one electron at once (negative U), and there the charge +1 lies 0.57 eV higher.", "At a charge of +2, it has 7 O at 2.28 to 2.63 Å. At a charge of 0, it has 6 O at 2.25 to 2.65 Å, and 3 O atoms have moved 0.8 to 0.9 Å off their sites.", "From its element at 0 K, whatever else that would form, it costs 4.11 eV less.", "No run was made at a negative charge, since the search stops where PBEsol shows no level of the defect's own for more electrons, so such a state isn't ruled out.", "O₂ is taken as no richer than at 1000 K and 1 bar, and all else is at 0 K. With the Fermi level less than 0.72 eV above the valence-band top its energy is below zero, so it would form until it had pushed the Fermi level back."]}, "run_times": {"this_property": ["Our DFT code, r²SCAN single point, 5 runs: from 7 s (10 atoms, 60 k-points) to 33 s (61 atoms, 1 k-point, spin-polarised, charged cell) on 4 vCPUs, summing to 88 s.", "Our DFT code, HSE06 single point with band energies (10 atoms, 36 k-points, bands at 2 k-points): 23 s on 16 vCPUs (AMD EPYC).", "Our DFT code, r²SCAN single point with band energies (10 atoms, 144 k-points, bands at 4 k-points): 6 s on 4 vCPUs (AMD EPYC).", "Our DFT code, r²SCAN DFPT Γ-point phonons, permittivity and Born charges with their ground state (10 atoms, 60 k-points, further k-points of its own for the field's response): 18 s on 16 vCPUs (AMD EPYC).", "pydefect, finite-size charge corrections, 7 runs: 2 s each on 4 vCPUs (Intel Xeon), summing to 14 s.", "Its runs, timed or not, include those on the perfect crystal, and any on an element, but not those behind its hull of competing phases."]}}